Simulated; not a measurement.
{"material": "PdCoO₂ on 4H-SiC(000-1)", "family": "contacts to silicon carbide", "design": {"semiconductor": "4H-SiC", "face": "(000-1)", "contact": "PdCoO2"}, "name": "PdCoO₂ on 4H-SiC(000-1)", "semiconductor": "4H-SiC", "semiconductor_face": "(000-1)", "contact": "PdCoO2", "contact_structure": "delafossite", "contact_space_group": "R-3m", "spin": "none, so any magnetic order is left out", "terminating_element": null, "segregated_element": null, "method": "Periodic cells of alternating semiconductor and contact, each with two interfaces and its own orientation of the contact, which takes the strain. The learned potential PET-MAD chose each cell's endings and arrangement. Our DFT code then relaxed all but the semiconductor's middle in r²SCAN (PAW, 480 eV). A barrier joins r²SCAN's Fermi level to the bulk's HSE06 band edges through the electrostatic potential in that middle, with spin–orbit coupling in the valence edge. It is the named face's, and the interface energy is the mean of that face's and the opposite one's. The interface energy is against the bulk semiconductor and the strained contact, whose strain energy is the learned potential's, at the chemical potentials given, which are in the middle of any range that is left free, and against the pure element for any added atoms. That with no reservoir has each cell at the potentials that favour it least, of those that the two crystals allow. A relaxation has settled once its forces are under 0.12 eV/Å and the next step promises under 0.03 eV, or once they are under 0.35 eV/Å and two steps have gained under 0.03 eV.", "check_against_measurements": {"summary": "This method failed its comparison with measurements on such contacts. Against 8 published barriers of cleanly laid or reacted contacts on bare 6H-SiC, it was 0.39 eV off (root mean square), and 0.18 eV too high on average. Seven more, on oxygen-covered 3C-SiC, were 0.71 eV too low. Over all 15, the difference between two contacts was 0.51 eV off, which is worse than the 0.41 eV of predicting none, and had the right sign in only 12 of 23 pairs that differ by 0.2 eV or more. Most compounds, and interface energies, are unchecked. The calculated gaps are 0.11 to 0.14 eV under the measured ones in Hara's thesis (Kyoto University). So these values are this method's, and aren't known to be a real contact's.", "properties": {}}, "notes": ["on this polar face the barrier is rough, as the potential's slope in the semiconductor's middle is followed in a straight line to the face", "every interface is clean and at 0 K; the search lets the outer 3 to 4 Å of each crystal mix, which for a reactive metal can take up most or all of the contact, as that may be only 11 Å thick", "the search is short and can miss the lowest arrangement, and the barriers have no image lowering or band bending", "the k-mesh is shifted to leave out the zone's centre, so states at a band's very edge aren't sampled; a negative barrier means that the Fermi level lies in the band, and its size is rough", "VASP supplied the band edges' small steps from the k-mesh to the true extrema, and the spin–orbit shift", "the search could add or remove outer atoms, so the element that meets the contact needn't be the one that usually ends this face"], "caution": "Some of these results are doubtful; see the notes after them.", "electron_barrier_eV": 2.86, "hole_barrier_eV": 0.27, "hse06_band_gap_eV": 3.14, "interface_energy_J_per_m2": -4.16, "interface_energy_with_no_reservoir_J_per_m2": -0.88, "values_are": "means over the cells", "cells_without_a_result": 0, "barrier_standard_error_eV": 0.27, "barrier_standard_error_is": "from the 0.27 eV by which such a contact's cells usually scatter", "chemical_potentials_against_the_elements_eV": {"Si": -0.36, "C": -0.36, "Pd": -1.44, "Co": -1.44, "O": -0.72}, "cells": [{"contact_face": "(0001)", "contact_strains_percent": [-5.7, -5.7], "area_angstrom2": 24.6, "formula": "C23Co12O26Pd8Si27", "electron_barrier_eV": 2.86, "hole_barrier_eV": 0.27, "interface_energy_J_per_m2": -4.16, "rough_electron_barrier_at_the_opposite_face_eV": 0.5, "k_mesh": [6, 6, 1], "largest_force_eV_per_angstrom": 0.118, "relaxation_settled": true, "thickest_mixed_layer_angstrom": 2.0, "contact_atoms": 46, "contact_atoms_over_3.6_angstrom_from_the_semiconductors": 25, "structure_from_the_learned_potential": {"lattice_angstrom": [[4.614, 2.664, 0.0], [-4.614, 2.664, 0.0], [-0.463, 0.578, 40.729]], "species": ["O", "O", "O", "O", "Co", "Co", "Co", "Co", "O", "O", "O", "O", "Si", "Si", "Si", "C", "C", "O", "Si", "Si", "Si", "C", "C", "C", "Si", "Si", "Si", "C", "C", "C", "Si", "Si", "Si", "C", "C", "C", "Si", "Si", "Si", "C", "C", "C", "Si", "Si", "Si", "C", "C", "C", "Si", "Si", "Si", "C", "C", "C", "Si", "Si", "Si", "C", "C", "C", "Si", "Si", "O", "O", "O", "Si", "O", "O", "O", "Co", "Co", "O", "O", "O", "Co", "Co", "Pd", "Pd", "Pd", "Pd", "O", "O", "O", "O", "Co", "Co", "Co", "Co", "O", "O", "O", "O", "Pd", "Pd", "Pd", "Pd"], "cartesian_positions_angstrom": [[1.813, 3.72, -14.477], [4.032, 2.466, -14.47], [-0.526, 2.436, -14.432], [1.819, 1.052, -14.367], [-3.648, 2.298, -13.554], [0.989, 2.456, -13.493], [-1.156, 3.798, -13.404], [-1.3, 1.144, -13.396], [0.281, 0.922, -12.27], [2.502, 2.481, -12.255], [-1.51, 2.631, -11.959], [0.871, 4.056, -11.152], [0.293, 0.272, -10.732], [1.918, 2.794, -10.714], [-1.478, 2.692, -10.331], [1.651, 1.088, -9.847], [-1.308, 0.886, -9.831], [-0.318, 3.366, -9.367], [1.54, 0.947, -7.917], [-1.488, 0.865, -7.912], [-0.05, 3.526, -7.75], [-3.066, 1.785, -7.36], [3.056, 1.795, -7.217], [0.006, 1.754, -7.217], [0.003, 1.763, -5.331], [1.547, 4.448, -5.382], [-1.549, 4.451, -5.331], [1.54, 0.881, -4.725], [-1.545, 0.896, -4.726], [0.006, 3.557, -4.743], [1.538, 0.888, -2.832], [-1.538, 0.888, -2.832], [0.0, 3.552, -2.832], [-1.538, 2.664, -2.209], [0.0, 0.0, -2.209], [1.538, 2.664, -2.209], [-1.538, 2.664, -0.315], [0.0, 0.0, -0.315], [1.538, 2.664, -0.315], [1.538, 0.888, 0.315], [-1.538, 0.888, 0.315], [0.0, 3.552, 0.315], [1.538, 0.888, 2.203], [-1.538, 0.888, 2.203], [0.0, 3.552, 2.203], [0.0, 1.776, 2.826], [1.538, 4.44, 2.826], [-1.538, 4.44, 2.826], [-0.001, 1.77, 4.734], [1.533, 4.44, 4.735], [-1.535, 4.439, 4.734], [1.544, 0.893, 5.348], [-1.547, 0.889, 5.345], [-0.002, 3.538, 5.351], [3.122, 3.519, 7.262], [1.488, 0.863, 7.27], [0.003, 3.604, 7.273], [-0.001, -0.0, 7.794], [-1.551, 2.65, 7.858], [1.546, 2.676, 7.88], [-1.516, 2.697, 9.682], [1.526, 2.62, 9.722], [-0.007, 2.57, 10.239], [-2.185, 4.054, 10.267], [-2.398, 1.394, 10.447], [-2.681, 1.554, 12.281], [-3.612, 2.829, 12.372], [1.276, 2.825, 12.638], [-1.143, 1.685, 12.794], [-0.18, 0.374, 13.745], [-0.143, 2.896, 13.8], [0.688, 4.317, 14.733], [-1.387, 2.992, 15.12], [3.296, 3.072, 15.155], [-2.386, 1.677, 15.777], [-0.682, 4.341, 16.068], [-1.753, 1.661, 18.067], [0.53, 0.304, 17.905], [0.531, 3.007, 17.874], [2.8, 1.659, 18.097], [-1.748, 1.661, 20.197], [0.555, 0.338, 20.183], [0.555, 2.985, 20.181], [2.843, 1.661, 20.213], [-0.209, 1.662, 21.204], [-2.529, 2.994, 21.214], [2.084, 2.993, 21.212], [-0.214, 4.324, 21.19], [1.321, 1.663, 22.265], [-0.982, 2.995, 22.242], [3.632, 2.993, 22.237], [1.316, 4.327, 22.235], [1.324, 4.318, 24.214], [3.622, 3.003, 24.222], [-0.985, 3.001, 24.234], [1.324, 1.654, 24.28]]}, "structure_relaxed_in_r2scan": {"lattice_angstrom": [[4.614, 2.664, 0.0], [-4.614, 2.664, 0.0], [-0.48, 0.589, 40.759]], "species": ["O", "O", "O", "O", "Co", "Co", "Co", "Co", "O", "O", "O", "O", "Si", "Si", "Si", "C", "C", "O", "Si", "Si", "Si", "C", "C", "C", "Si", "Si", "Si", "C", "C", "C", "Si", "Si", "Si", "C", "C", "C", "Si", "Si", "Si", "C", "C", "C", "Si", "Si", "Si", "C", "C", "C", "Si", "Si", "Si", "C", "C", "C", "Si", "Si", "Si", "C", "C", "C", "Si", "Si", "O", "O", "O", "Si", "O", "O", "O", "Co", "Co", "O", "O", "O", "Co", "Co", "Pd", "Pd", "Pd", "Pd", "O", "O", "O", "O", "Co", "Co", "Co", "Co", "O", "O", "O", "O", "Pd", "Pd", "Pd", "Pd"], "cartesian_positions_angstrom": [[1.808, 3.735, -14.474], [4.068, 2.447, -14.48], [-0.514, 2.434, -14.445], [1.816, 1.052, -14.393], [-3.635, 2.308, -13.535], [0.986, 2.468, -13.491], [-1.15, 3.786, -13.434], [-1.287, 1.135, -13.396], [0.28, 0.926, -12.264], [2.485, 2.482, -12.261], [-1.555, 2.619, -11.98], [0.876, 4.069, -11.105], [0.286, 0.282, -10.716], [1.916, 2.793, -10.71], [-1.507, 2.68, -10.347], [1.645, 1.099, -9.84], [-1.312, 0.881, -9.824], [-0.357, 3.348, -9.365], [1.546, 0.949, -7.919], [-1.483, 0.868, -7.913], [-0.052, 3.525, -7.766], [-3.071, 1.782, -7.363], [3.065, 1.797, -7.213], [0.013, 1.76, -7.212], [0.003, 1.766, -5.336], [1.547, 4.446, -5.384], [-1.549, 4.45, -5.336], [1.538, 0.882, -4.728], [-1.542, 0.893, -4.728], [0.005, 3.558, -4.744], [1.538, 0.888, -2.832], [-1.538, 0.888, -2.832], [0.0, 3.552, -2.832], [-1.538, 2.664, -2.209], [0.0, 0.0, -2.209], [1.538, 2.664, -2.209], [-1.538, 2.664, -0.315], [0.0, 0.0, -0.315], [1.538, 2.664, -0.315], [1.538, 0.888, 0.315], [-1.538, 0.888, 0.315], [0.0, 3.552, 0.315], [1.538, 0.888, 2.203], [-1.538, 0.888, 2.203], [0.0, 3.552, 2.203], [0.0, 1.776, 2.826], [1.538, 4.44, 2.826], [-1.538, 4.44, 2.826], [-0.004, 1.774, 4.728], [1.532, 4.445, 4.731], [-1.535, 4.442, 4.728], [1.543, 0.9, 5.346], [-1.549, 0.892, 5.34], [-0.001, 3.542, 5.349], [3.103, 3.533, 7.244], [1.507, 0.875, 7.253], [0.002, 3.582, 7.258], [-0.002, 0.001, 7.756], [-1.552, 2.65, 7.859], [1.549, 2.677, 7.877], [-1.504, 2.703, 9.671], [1.525, 2.612, 9.709], [-0.001, 2.58, 10.242], [-2.185, 4.049, 10.269], [-2.384, 1.388, 10.442], [-2.681, 1.551, 12.241], [-3.643, 2.813, 12.338], [1.273, 2.822, 12.613], [-1.158, 1.682, 12.8], [-0.178, 0.365, 13.723], [-0.134, 2.886, 13.781], [0.702, 4.316, 14.677], [-1.335, 2.966, 15.122], [3.347, 3.082, 15.154], [-2.383, 1.666, 15.744], [-0.659, 4.335, 16.07], [-1.758, 1.674, 18.054], [0.524, 0.303, 17.946], [0.524, 3.034, 17.926], [2.795, 1.674, 18.092], [-1.752, 1.663, 20.208], [0.551, 0.338, 20.204], [0.55, 2.986, 20.204], [2.839, 1.661, 20.234], [-0.218, 1.662, 21.229], [-2.532, 2.994, 21.237], [2.082, 2.993, 21.234], [-0.221, 4.325, 21.221], [1.317, 1.662, 22.288], [-0.988, 2.995, 22.273], [3.626, 2.991, 22.264], [1.309, 4.325, 22.265], [1.318, 4.322, 24.255], [3.62, 3.003, 24.257], [-0.994, 3.004, 24.266], [1.318, 1.659, 24.3]]}}], "notes_on_the_results": {"notes": ["at hole barriers under 0.48 eV the Fermi level is inside r²SCAN's own valence band, whose holes may hold the barrier up", "in its cell the two crystals have mixed, so the interface isn't abrupt: the barrier there is that of the mixed layer found, and not of the contact's own crystal and face, and the interface energy includes the heat of that reaction, as far as this thin cell and short search let it go", "the search could add or remove atoms at the chemical potentials given, as if from a reservoir, and the interface energy includes what that gained; had the two crystals been their only source, with pure elements left over, the same cells would give −0.88 J/m², or less if those elements reacted in turn"]}, "run_times": ["structure search with the learned potential PET-MAD, 2 runs (96 to 200 atoms): 547 to 903 s each on 16 vCPUs (AMD EPYC).", "r²SCAN relaxation in our DFT code (96 atoms): 206 s on 16 vCPUs (Intel Xeon).", "r²SCAN single point in our DFT code (96 atoms): 199 s on 16 vCPUs (AMD EPYC)."]}